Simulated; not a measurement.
{"material": "amorphous Ge₄₃Se₅₇", "nominal_atomic_percent": {"Ge": 43.0, "Se": 57.0}, "how_its_cells_were_made": "A learned potential (a NEP) cooled 6 melts of about 100 atoms (starting temperature 1200 K) at 0.7 K/ps, under 0.3 GPa, and another, PET-MAD, annealed them. VASP, in r²SCAN+rVV10 without spin, then relaxed each glass's atoms and volume at 0 K. The melts were cooled under a load, which was chosen to bring six trial glasses near their measured densities. So fast a quench leaves more disorder than a real glass has, and the composition may really crystallise or unmix.", "cell": "Number 1 of 6. One cell's values scatter about the glass's.", "atoms_in_the_cell": {"Ge": 43, "Se": 57}, "structure": {"method": "A learned potential's quench, last relaxed in r²SCAN+rVV10 by our DFT code.", "cubic_cell_side_angstrom": 14.015, "positions_angstrom": {"Ge": [[10.83, 13.13, 7.05], [13.66, 1.14, 9.47], [2.63, 1.67, 7.7], [4.63, 7.86, 11.57], [5.58, 6.24, 8.63], [12.04, 13.58, 2.23], [3.78, 0.12, 2.09], [11.02, 9.65, 2.03], [3.55, 2.24, 12.7], [13.28, 0.76, 5.6], [4.85, 13.38, 5.01], [7.17, 7.4, 3.88], [11.15, 6.21, 0.48], [7.23, 12.24, 7.67], [0.72, 8.43, 6.93], [4.22, 8.23, 6.1], [10.56, 1.72, 13.85], [8.43, 10.82, 11.46], [11.09, 11.65, 13.52], [5.59, 1.81, 2.94], [13.07, 3.79, 11.33], [8.87, 0.29, 9.83], [11.77, 5.89, 10.59], [6.23, 5.25, 4.73], [3.44, 3.94, 10.69], [9.68, 10.34, 9.24], [3.44, 9.23, 0.57], [1.3, 4.71, 0.04], [3.87, 5.84, 5.43], [8.94, 4.4, 7.61], [13.41, 9.07, 10.19], [10.67, 6.14, 3.73], [2.87, 13.68, 10.06], [0.72, 11.07, 1.6], [12.2, 3.42, 3.03], [7.26, 1.39, 13.88], [8.85, 3.69, 11.27], [2.91, 4.46, 3.24], [6.58, 8.76, 0.06], [1.73, 11.1, 12.15], [11.65, 8.99, 8.54], [13.56, 4.68, 6.81], [3.0, 2.34, 5.28]], "Se": [[12.92, 4.29, 13.8], [5.54, 5.58, 10.95], [10.01, 9.42, 13.73], [12.72, 0.46, 0.16], [7.54, 3.67, 13.26], [7.59, 2.96, 9.41], [5.1, 0.46, 13.44], [3.58, 11.52, 10.71], [8.52, 10.35, 7.14], [6.98, 12.47, 10.07], [1.89, 12.48, 0.08], [10.89, 12.46, 9.48], [7.79, 1.32, 2.16], [13.73, 11.33, 10.94], [1.11, 3.11, 8.89], [4.99, 11.99, 6.93], [7.98, 3.81, 5.35], [11.45, 4.45, 5.21], [10.13, 12.27, 1.82], [12.67, 7.66, 11.94], [12.97, 10.03, 0.42], [1.83, 5.43, 11.87], [1.23, 7.97, 9.2], [4.52, 1.08, 9.17], [7.7, 6.56, 7.77], [4.02, 4.76, 7.59], [5.43, 4.27, 2.57], [4.78, 8.46, 8.46], [8.86, 0.01, 12.84], [9.87, 4.59, 2.09], [11.85, 1.45, 7.55], [5.22, 10.73, 0.09], [9.39, 7.77, 4.84], [13.81, 12.39, 3.35], [7.22, 8.55, 11.77], [9.49, 5.95, 11.35], [11.52, 6.61, 8.28], [1.35, 13.58, 8.15], [5.92, 1.46, 5.34], [2.34, 9.62, 2.64], [2.41, 9.82, 5.99], [10.94, 2.38, 11.39], [1.74, 0.8, 11.81], [12.77, 9.76, 6.58], [8.11, 8.3, 1.81], [1.85, 8.86, 12.85], [5.81, 9.22, 4.62], [1.78, 6.24, 1.73], [5.31, 12.37, 2.96], [2.58, 13.97, 4.59], [0.79, 6.49, 5.58], [2.26, 2.64, 0.73], [12.42, 7.12, 2.49], [0.47, 2.92, 5.1], [11.29, 1.15, 3.9], [4.72, 7.19, 0.21], [8.48, 0.17, 7.11]]}}, "density": {"method": "The volume that VASP's r²SCAN+rVV10 gave after the learned potential's quench.", "known_error": "It was about 4% under the measured density in 32 chalcogenide glasses and films.", "g_per_cm3": 4.6}, "thermal_conductivity": {"method": "Calculated by the harmonic theory of Allen and Feldman, in r²SCAN+rVV10 without spin, by our plane-wave PAW DFT code. That relaxed the cell's atoms again at its volume, to 0.003 eV/Å, and found its force constants by perturbation theory, at 300 eV and Γ. They were interpolated to 4×4×4 wavevectors, with the long-ranged forces of the Born charges. A mode's diffusivity sums its couplings to the others by the heat flux, and we gave that sum's delta function a Gaussian's standard deviation of 0.41 meV, which is four spacings of the lower half of the modes. The modes have Bose–Einstein statistics, and the structure is frozen at every temperature. Anharmonicity, the long free paths of sound waves, any electrons' heat and a film's interfaces are left out.", "known_error": "It usually reads low, and it failed its check on changes. For about 35 chalcogenide glasses and films at room temperature, it gave a median of about 0.75 of the measured value, and 0.6 to 1.15 for eight in ten. Most bulk selenides read about 0.7, as did Ge₂Sb₂Te₅, the best-measured film, while one laboratory's films and two Te-rich glasses mostly read high. It followed the changes among bulk Ge–Ga–Se glasses, but among like tellurides it did worse than assuming none. Other temperatures are unchecked, and many such glasses soften or crystallise below 600 K.", "at_300_k_w_per_m_k": 0.184, "along_x_y_and_z_at_300_k_w_per_m_k": [0.2, 0.166, 0.186], "by_temperature_w_per_m_k": {"100 K": 0.163, "150 K": 0.175, "200 K": 0.18, "250 K": 0.183, "300 K": 0.184, "400 K": 0.186, "500 K": 0.186, "600 K": 0.187}}, "dielectric_response": {"method": "Perturbation theory in r²SCAN+rVV10 by our DFT code, on one shifted k-point, with the ions' part from the harmonic modes at Γ. One soft mode can dominate that part in a cell.", "known_error": "These weren't checked against measurements, and defect levels in a quenched cell's gap can inflate them. In 99 chalcogenide cells the electronic constant was a median 6% above that of a method in VASP, and the static one 9%.", "electronic_dielectric_constant": 8.99, "static_dielectric_constant": 16.5, "mean_born_charges_e": {"Ge": 2.26, "Se": -1.71}}, "run_times": ["r²SCAN+rVV10 relaxation, perturbation theory with a field and Allen–Feldman sums in our DFT code (100 atoms): 905 s on 16 vCPUs (AMD EPYC)."]}